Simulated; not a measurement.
{"formula": "Ti5PdZn4", "space_group": "Pmmm", "property": "magnetic ground state among collinear orders", "method": {"name": "r²SCAN", "program": "dft", "known_error": "On metals with no moment on V to Ni or in an f shell in our tests, it told rightly whether a magnet has a net moment or is an antiferromagnet in 4 of 7, gave moments to 7 of 18 that have no magnetic order, and made weak magnets' moments several times too large. Its competing phases and elements may have used any of our builds. Put on one zero, their energies agreed within 0.13 meV per atom in nine of ten, but about one magnetic run in fifty ended in another state."}, "notes": ["The moments are spins alone, and a site's is that within a sphere whose radius is about 0.4 of its atom's shortest bond.", "A label such as Ti1 counts that element's sites, in the structure's order.", "r²SCAN can give a metal moments that are too large, or that the real one lacks, and can choose the wrong order."], "caution": "Some of these results are doubtful; see the notes after them.", "structure": {"cell": {"a": 2.811, "b": 3.889, "c": 14.074}, "sites": [["Ti", "1a", 0, 0, 0], ["Ti", "2q", 0, 0, 0.2005], ["Ti", "2q", 0, 0, 0.3992], ["Pd", "1h", 0.5, 0.5, 0.5], ["Zn", "2t", 0.5, 0.5, 0.0996], ["Zn", "2t", 0.5, 0.5, 0.2999]], "relaxed_in": "r²SCAN", "starting_structure": "a calculated one from the Alexandria database"}, "values": {"magnetic_order": "antiferromagnetic", "kind_of_order_is_decided_in_this_method": false, "net_moment_μB_per_formula_unit": 0.0, "site_moments_μB": {"Ti1": [0.78, -0.78], "Ti2": [0.74, -0.74], "Ti3": [0.73, -0.73]}, "list_of_orders": [{"order": "the ground state's order (spins opposed in none of the Ti2–Ti3 pairs at 2.80 Å, none of the Ti1–Ti2 pairs at 2.82 Å, none of the Ti3–Ti3 pairs at 2.84 Å and all of the Ti1–Ti1 pairs at 3.89 Å)", "energy_meV_per_magnetic_atom": -4.3}, {"order": "parallel spins", "energy_meV_per_magnetic_atom": 0}, {"order": "spins opposed in none of the Ti2–Ti3 pairs at 2.80 Å, none of the Ti1–Ti2 pairs at 2.82 Å, all of the Ti3–Ti3 pairs at 2.84 Å and all of the Ti1–Ti1 pairs at 3.89 Å", "energy_meV_per_magnetic_atom": 2.5}, {"order": "spins opposed in all of the Ti2–Ti3 pairs at 2.80 Å, none of the Ti1–Ti2 pairs at 2.82 Å, none of the Ti3–Ti3 pairs at 2.84 Å and none of the Ti1–Ti1 pairs at 3.89 Å", "energy_meV_per_magnetic_atom": 13.2}]}, "ground_state": {"method": "r²SCAN", "program": "dft", "energy_above_hull_meV_per_atom": 16}, "notes_on_the_results": {"notes": ["By their coarse meshes of k-points, the list's energies can be several meV off.", "The crystal's relaxation began in space group P4/mmm with 10 atoms in the primitive cell, and didn't keep that symmetry.", "The magnetic order is undecided, since the lowest states are too close to rank with confidence. One of them has a net moment of 4.5 μB per formula unit, and the values are for another. Spins are parallel out to 2.84 Å, and opposed in all of the Ti1–Ti1 pairs at 3.89 Å and in all of the Ti2–Ti2 pairs at 3.89 Å. The spins form alternating (010) layers, 3.9 Å apart. In the usual tetragonal axes of the undistorted crystal, they are (100) layers.", "This is the lowest state found from 50 collinear starts. The list's distances and energies, per Ti, are from rougher runs with fewer k-points, on one structure close to the final one. With the two compared states relaxed and with the full k-points, this state lies 76 meV per Ti below parallel spins. In the list, the lowest state with parallel spins has a net 4.5 μB per formula unit, and the compared run has 1.3. The list leaves out further states, from +7.8 up.", "A start with parallel spins that is relaxed from this order's structure ends 5.4 meV per Ti above it. So the larger difference holds a change of structure, and isn't only a coupling of the spins.", "Parallel spins lie far closer to this order in the list, so they have a lower state than the one that was relaxed. The final difference is then too large for a coupling of the spins."]}}